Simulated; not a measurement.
{"formula": "Co5MnSe8", "space_group": "F-43m", "property": "band gap", "method": {"name": "HSE06, without phonons or spin–orbit coupling", "program": "dft", "known_error": "In our tests on 44 magnetic insulators of 3d metals, HSE06 missed the measured gap, mostly an edge of absorption, by 0.7 eV on average, and was usually too wide."}, "notes": ["The least direct gap is taken within one spin.", "HSE06's band edges were sought on its k-mesh, at points where the ground state's bands lie at or near their edges, and where its own levels pointed to a narrower gap. So a place that symmetry doesn't fix is usually taken from those bands, and is only rough.", "HSE06 can open a false gap in a magnetic chalcogenide, pnictide or intermetallic compound of V, Cr, Fe, Co or Ni that is really a metal, or make a real gap far too wide: in one of our tests three times the measured one.", "Coordinates of k are in the reciprocal axes of the conventional cell.", "The remaining notes are on the crystal's structure and ground state.", "r²SCAN's large moments can open a gap in a chalcogenide or pnictide of Fe, Co or Ni that is really a metal, as FeSe is, though a real gap may also be over twice as wide.", "r²SCAN can choose the wrong magnetic order, or give one to a crystal that really has none."], "values": {"band_gap_eV": 1.08, "gap_type": "between opposite spins", "valence_top_at": "Γ", "conduction_bottom_at": "X", "least_direct_gap_eV": 1.74, "least_direct_gap_at": "near k = (0.78, 0.3, 0)"}, "structure": {"cell": {"a": 10.084}, "sites": [["Co", "4a", 0, 0, 0], ["Co", "16e", 0.6252, 0.6252, 0.6252], ["Mn", "4c", 0.25, 0.25, 0.25], ["Se", "16e", 0.3896, 0.3896, 0.3896], ["Se", "16e", 0.8626, 0.8626, 0.8626]], "relaxed_in": "r²SCAN", "starting_structure": "a calculated one from the Alexandria database"}, "ground_state": {"method": "r²SCAN", "program": "dft", "energy_above_hull_meV_per_atom": 18, "band_gap_eV": 0.35, "magnetic_order": "ferrimagnetic"}, "notes_on_the_results": {"notes": ["The valence top is in the minority spin, and the conduction bottom in the other."]}, "run_times": {"this_property": ["HSE06 single point with band energies, 2 runs (14 atoms, 3×3×3 k-mesh, spin-polarised): 50 s (bands at 1 k-point) and 55 s (bands at 3 k-points) on 16 vCPUs (AMD EPYC)."]}}